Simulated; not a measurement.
{"material": "amorphous B₀.₆Ga₀.₄O₁.₅ on monolayer MoS₂", "family": "amorphous insulators on monolayer channels", "design": {"channel": "MoS2", "host": "B", "guest": "Ga", "share": 0.4, "nitrogen": 0}, "what": "one periodic stack of amorphous B₀.₆Ga₀.₄O₁.₅ and monolayer MoS₂, with two interfaces", "formula": "Ga23Mo12B35H8O91S24", "method": "A stack is periodic, with one perfect trigonal prismatic sheet of 12 formula units between the two faces of a film of the insulator. The film was melted and quenched alone by the learned potential PET-MAD, with every mass set to 25 u, and four hydrogens on each face, which extra anions balance (two H₂O in an oxide). Restraints kept it within 21 Å, the anions apart, and each hydrogen on an anion near its face. That potential, with D3's dispersion, laid the sheet on the film and set the stack's height. Then r²SCAN+rVV10 relaxed its atoms for up to about eight steps at Γ, and r²SCAN at one other k-point lined up the sheet and the film's middle by the potentials at their atoms. The insulator's edges are medians over 6 cells of the glass alone, which PET-MAD quenched and r²SCAN relaxed. They are from PBE0 with 1/ε∞ of exact exchange, in one snapshot of PET-MAD's zero-point and 300 K vibrations. The sheet is cut from the 2H crystal, as r²SCAN+rVV10 relaxes that. Its edges are the free sheet's in HSE06, each moved as spin–orbit coupling moves r²SCAN's. The code is our DFT code, but for the crystal, the spin–orbit shifts and the glass's ε∞, which are VASP's.", "check_against_measurements": {"summary": "This method failed its check, against 20 barriers for holes by photoemission on MoS₂ and WS₂ of one or more layers. A change of insulator was 1.31 eV off (root mean square), where 0.5 was allowed and predicting no change gives 1.28. The values were 1.0 eV off, and the worst, one each of TiO₂ and ZnO, 2.5 eV. Three changes of channel on silica were 0.95 eV off, against 0.57. Six conduction edges by internal photoemission were from 0.4 eV too low to 1.4 eV too high. These figures are from before hydrogen was tethered to the anions in the melt. The channel's gap, which the barrier for electrons subtracts, is unchecked, as are the density, the permittivity and the bonds.", "properties": {}}, "caveats": ["The barriers rest on the dipoles of the film's faces, which the potential and the assumed amount of hydrogen set, and the standard errors leave that out. The potential feels no long-range field, and nothing keeps a film unpolarised. So a stack's barriers are for the film's middle, between faces whose own can differ by 2 eV. An insulator that is grown on a sheet may meet it quite differently, and its screening of the sheet's gap isn't included.", "A stack has a gap if r²SCAN gives it over 0.3 eV at its one k-point. The others are averaged in, and the mean is unsound if they are the majority.", "By our own rule, a cell is partly crystallised if its cations' strongest Bragg peak is over half a perfect crystal's. Glassy ones have 0.15 to 0.4 of it, and some lie between.", "The hybrid's gaps of these glasses can miss those of real films by about 2 eV either way. Silica's is 9.9 eV against a measured 8.9 (Afanas'ev and Stesmans, 2000).", "The quick quench leaves defects in some films, such as molecules of water, or silicon with under four anions."], "this_stack": {"electron_barrier_ev": 1.496, "hole_barrier_ev": 3.763, "r2scan_gap_at_one_k_point_ev": 2.134}, "mean_of_all_stacks": {"electron_barrier_ev": 1.578, "hole_barrier_ev": 3.681, "percent_with_a_gap": 100.0}, "partly_crystallised": false, "strongest_bragg_peak_of_the_cations": 0.287, "closest_pair_across_without_hydrogen": {"atoms": "S–O", "angstrom": 3.11}, "hydrogens_on_no_anion": 0, "oxygens_with_two_or_more_hydrogens": 1, "quench_ps": 14.7, "structure_from_learned_potential": {"lattice_angstrom": [[11.0, 0.0, 0.0], [-5.5, 9.526, 0.0], [0.0, 0.0, 26.734]], "sites_fractional": [["Mo", 0.1547, 0.6614, 0.0561], ["S", 0.8221, 0.3293, 0.9975], ["S", 0.8216, 0.3275, 0.1139], ["Mo", 0.3212, 0.996, 0.0556], ["S", 0.988, 0.6616, 0.9985], ["S", 0.9884, 0.6628, 0.1141], ["Mo", 0.1547, 0.1627, 0.0549], ["S", 0.8215, 0.8283, 0.9973], ["S", 0.8212, 0.8294, 0.1136], ["Mo", 0.3212, 0.4946, 0.0554], ["S", 0.9886, 0.1631, 0.9968], ["S", 0.9885, 0.1619, 0.1133], ["Mo", 0.4891, 0.8285, 0.0554], ["S", 0.1545, 0.4956, 0.9976], ["S", 0.1549, 0.4942, 0.1138], ["Mo", 0.4875, 0.329, 0.0553], ["S", 0.1547, 0.9951, 0.9971], ["S", 0.154, 0.9971, 0.1133], ["Mo", 0.6547, 0.6615, 0.0555], ["S", 0.3219, 0.3294, 0.9969], ["S", 0.3208, 0.3285, 0.1131], ["Mo", 0.8224, 0.9956, 0.0547], ["S", 0.4883, 0.6616, 0.9973], ["S", 0.4879, 0.6613, 0.1138], ["Mo", 0.6552, 0.1616, 0.0553], ["S", 0.3211, 0.8284, 0.9978], ["S", 0.3227, 0.83, 0.1139], ["Mo", 0.8212, 0.495, 0.0561], ["S", 0.488, 0.1622, 0.9973], ["S", 0.4884, 0.1631, 0.1135], ["Mo", 0.9879, 0.8289, 0.0556], ["S", 0.6554, 0.4953, 0.9975], ["S", 0.6536, 0.4948, 0.1137], ["Mo", 0.9884, 0.3282, 0.0555], ["S", 0.6548, 0.9951, 0.9968], ["S", 0.6573, 0.9952, 0.1125], ["Ga", 0.845, 0.7347, 0.7776], ["O", 0.5061, 0.3274, 0.585], ["B", 0.1247, 0.9483, 0.7845], ["B", 0.2871, 0.1784, 0.8177], ["O", 0.5573, 0.8605, 0.5425], ["O", 0.8535, 0.2882, 0.7311], ["O", 0.1862, 0.8759, 0.77], ["Ga", 0.1223, 0.6888, 0.7688], ["O", 0.833, 0.7363, 0.5008], ["O", 0.4151, 0.1989, 0.8072], ["O", 0.1053, 0.0821, 0.2784], ["B", 0.7155, 0.4928, 0.2451], ["O", 0.4125, 0.4836, 0.5809], ["B", 0.2295, 0.7713, 0.6717], ["O", 0.358, 0.8048, 0.2468], ["O", 0.7468, 0.4236, 0.6482], ["O", 0.6916, 0.549, 0.4444], ["B", 0.2781, 0.8321, 0.3605], ["O", 0.5217, 0.9252, 0.6971], ["B", 0.2405, 0.7732, 0.5141], ["O", 0.7717, 0.0805, 0.87], ["O", 0.1145, 0.0154, 0.3634], ["O", 0.9637, 0.0731, 0.6824], ["B", 0.6311, 0.2441, 0.4489], ["O", 0.5895, 0.8012, 0.3458], ["O", 0.4654, 0.4803, 0.3265], ["B", 0.6964, 0.897, 0.5497], ["Ga", 0.2932, 0.1715, 0.2605], ["O", 0.041, 0.6488, 0.891], ["B", 0.0339, 0.7614, 0.6283], ["O", 0.0333, 0.869, 0.651], ["O", 0.9422, 0.6715, 0.8147], ["O", 0.1788, 0.826, 0.3911], ["O", 0.2063, 0.6756, 0.5502], ["O", 0.5853, 0.8345, 0.2279], ["O", 0.2243, 0.4928, 0.623], ["O", 0.9266, 0.5221, 0.4767], ["B", 0.7572, 0.2783, 0.7659], ["Ga", 0.9956, 0.1089, 0.516], ["O", 0.7279, 0.1942, 0.806], ["O", 0.4095, 0.6235, 0.2633], ["O", 0.7473, 0.0614, 0.6622], ["O", 0.0258, 0.0054, 0.5673], ["B", 0.6016, 0.254, 0.2881], ["B", 0.4992, 0.876, 0.4997], ["B", 0.6103, 0.4501, 0.4802], ["O", 0.2879, 0.7123, 0.3523], ["B", 0.6538, 0.8122, 0.7714], ["O", 0.4556, 0.3126, 0.7017], ["O", 0.5512, 0.5172, 0.7885], ["B", 0.3752, 0.4807, 0.4322], ["O", 0.9042, 0.9606, 0.3364], ["O", 0.6505, 0.5645, 0.234], ["B", 0.8107, 0.1398, 0.8239], ["O", 0.5594, 0.4913, 0.5186], ["O", 0.3206, 0.903, 0.6566], ["B", 0.3114, 0.2492, 0.6935], ["B", 0.887, 0.1175, 0.653], ["O", 0.3638, 0.2334, 0.337], ["O", 0.2985, 0.4549, 0.4755], ["B", 0.653, 0.9817, 0.2321], ["O", 0.3271, 0.4873, 0.7641], ["Ga", 0.7665, 0.0654, 0.4506], ["B", 0.2659, 0.3423, 0.7728], ["Ga", 0.8053, 0.5099, 0.7053], ["Ga", 0.9234, 0.0368, 0.7502], ["O", 0.0666, 0.5402, 0.3938], ["Ga", 0.8817, 0.8149, 0.5615], ["O", 0.1253, 0.7729, 0.4919], ["O", 0.4781, 0.1741, 0.2637], ["O", 0.7327, 0.0908, 0.3776], ["O", 0.6565, 0.1888, 0.3163], ["Ga", 0.6073, 0.79, 0.4142], ["O", 0.3418, 0.3301, 0.2277], ["O", 0.2563, 0.1842, 0.6502], ["B", 0.2263, 0.1218, 0.4656], ["B", 0.9802, 0.4101, 0.7254], ["B", 0.4011, 0.3625, 0.3564], ["B", 0.6586, 0.97, 0.6966], ["O", 0.8586, 0.6979, 0.8956], ["O", 0.31, 0.0892, 0.4407], ["O", 0.2283, 0.2519, 0.7327], ["O", 0.6993, 0.3638, 0.7585], ["O", 0.7152, 0.9242, 0.736], ["B", 0.9471, 0.6724, 0.8671], ["O", 0.9535, 0.4124, 0.5551], ["B", 0.472, 0.5721, 0.775], ["O", 0.374, 0.3727, 0.4063], ["O", 0.7176, 0.2061, 0.4735], ["B", 0.1806, 0.5689, 0.3672], ["O", 0.3715, 0.863, 0.4965], ["Ga", 0.0826, 0.047, 0.6338], ["O", 0.0914, 0.4014, 0.7127], ["O", 0.7649, 0.0433, 0.2631], ["O", 0.9513, 0.2151, 0.4659], ["B", 0.0442, 0.0255, 0.3212], ["B", 0.2448, 0.3354, 0.5034], ["B", 0.8097, 0.6723, 0.4569], ["O", 0.7961, 0.0071, 0.5206], ["O", 0.7949, 0.9111, 0.4273], ["O", 0.9552, 0.7025, 0.5848], ["O", 0.2656, 0.2955, 0.8192], ["O", 0.5163, 0.7121, 0.7679], ["O", 0.0827, 0.7557, 0.2478], ["O", 0.1022, 0.6968, 0.6478], ["O", 0.9974, 0.921, 0.762], ["O", 0.2533, 0.705, 0.7119], ["Ga", 0.421, 0.9936, 0.237], ["O", 0.5296, 0.1242, 0.6602], ["O", 0.2266, 0.4824, 0.3524], ["O", 0.4232, 0.5604, 0.6675], ["Ga", 0.9068, 0.348, 0.4881], ["O", 0.5723, 0.9097, 0.4542], ["O", 0.9113, 0.7343, 0.4184], ["B", 0.6643, 0.1635, 0.3651], ["Ga", 0.0725, 0.3712, 0.5877], ["O", 0.9761, 0.5349, 0.733], ["O", 0.9218, 0.1462, 0.7986], ["O", 0.1713, 0.049, 0.8211], ["O", 0.1363, 0.2971, 0.5375], ["O", 0.7806, 0.6528, 0.7196], ["Ga", 0.9649, 0.9246, 0.4088], ["Ga", 0.4701, 0.4905, 0.2543], ["Ga", 0.0507, 0.6757, 0.4296], ["O", 0.0764, 0.0469, 0.4637], ["O", 0.954, 0.1986, 0.6141], ["O", 0.6756, 0.3955, 0.2835], ["B", 0.4589, 0.9895, 0.6704], ["O", 0.2833, 0.2366, 0.497], ["O", 0.367, 0.961, 0.3397], ["O", 0.602, 0.2101, 0.3993], ["Ga", 0.0146, 0.6055, 0.5392], ["O", 0.7451, 0.8121, 0.8048], ["O", 0.5835, 0.3167, 0.4749], ["O", 0.4519, 0.6169, 0.4151], ["B", 0.4957, 0.4305, 0.5636], ["O", 0.8343, 0.5189, 0.2184], ["Ga", 0.7468, 0.972, 0.3244], ["Ga", 0.5636, 0.2959, 0.6433], ["O", 0.265, 0.0089, 0.2209], ["O", 0.595, 0.0527, 0.2106], ["Ga", 0.3023, 0.0637, 0.3743], ["Ga", 0.5273, 0.3471, 0.7688], ["Ga", 0.2664, 0.5454, 0.6982], ["O", 0.7307, 0.8265, 0.5829], ["B", 0.4495, 0.7564, 0.2436], ["B", 0.3615, 0.5125, 0.622], ["O", 0.176, 0.609, 0.8163], ["Ga", 0.4109, 0.623, 0.3361], ["H", 0.9959, 0.6804, 0.2339], ["H", 0.8632, 0.4524, 0.2274], ["H", 0.1769, 0.9183, 0.227], ["H", 0.152, 0.7257, 0.2467], ["H", 0.7912, 0.7135, 0.8781], ["H", 0.1004, 0.6307, 0.8681], ["H", 0.8287, 0.0418, 0.8808], ["H", 0.2766, 0.6519, 0.8173]]}, "structure_after_r2scan": {"lattice_angstrom": [[11.0, 0.0, 0.0], [-5.5, 9.526, 0.0], [0.0, 0.0, 26.734]], "sites_fractional": [["Mo", 0.1149, 0.632, 0.0463], ["S", 0.7813, 0.2985, 0.9876], ["S", 0.7818, 0.2984, 0.1047], ["Mo", 0.2815, 0.9654, 0.0462], ["S", 0.9484, 0.6318, 0.988], ["S", 0.9483, 0.6322, 0.1044], ["Mo", 0.1149, 0.132, 0.0458], ["S", 0.7811, 0.7978, 0.9874], ["S", 0.7818, 0.7984, 0.1045], ["Mo", 0.2813, 0.4647, 0.0463], ["S", 0.9482, 0.132, 0.9874], ["S", 0.9481, 0.1317, 0.1042], ["Mo", 0.4482, 0.7983, 0.0465], ["S", 0.1151, 0.4656, 0.9878], ["S", 0.1144, 0.4648, 0.1046], ["Mo", 0.4481, 0.2985, 0.0463], ["S", 0.1152, 0.9651, 0.9874], ["S", 0.1136, 0.9649, 0.1039], ["Mo", 0.6148, 0.6315, 0.0463], ["S", 0.2821, 0.2989, 0.9876], ["S", 0.2808, 0.2976, 0.1047], ["Mo", 0.7814, 0.9647, 0.0458], ["S", 0.4479, 0.6316, 0.988], ["S", 0.4482, 0.6313, 0.1049], ["Mo", 0.6153, 0.1316, 0.0462], ["S", 0.2816, 0.7985, 0.9879], ["S", 0.2817, 0.7993, 0.1049], ["Mo", 0.7815, 0.4651, 0.0462], ["S", 0.4485, 0.132, 0.9879], ["S", 0.4489, 0.1318, 0.1046], ["Mo", 0.948, 0.7983, 0.0458], ["S", 0.6145, 0.4648, 0.9879], ["S", 0.6147, 0.465, 0.1048], ["Mo", 0.948, 0.2986, 0.046], ["S", 0.6138, 0.9643, 0.9879], ["S", 0.6159, 0.9646, 0.1044], ["Ga", 0.883, 0.7394, 0.7644], ["O", 0.5751, 0.3924, 0.5917], ["B", 0.1567, 0.9492, 0.7865], ["B", 0.3163, 0.1781, 0.82], ["O", 0.572, 0.8876, 0.5502], ["O", 0.8855, 0.2749, 0.7452], ["O", 0.2154, 0.8742, 0.7713], ["Ga", 0.1461, 0.6869, 0.7716], ["O", 0.8338, 0.7583, 0.5069], ["O", 0.4452, 0.202, 0.8084], ["O", 0.1138, 0.0877, 0.2793], ["B", 0.6972, 0.4923, 0.2409], ["O", 0.4097, 0.4754, 0.5819], ["B", 0.2297, 0.7623, 0.6716], ["O", 0.3488, 0.8142, 0.2474], ["O", 0.7745, 0.3697, 0.6563], ["O", 0.7059, 0.5767, 0.4469], ["B", 0.2917, 0.8527, 0.3735], ["O", 0.5309, 0.9491, 0.6868], ["B", 0.2465, 0.7841, 0.5232], ["O", 0.7421, 0.0328, 0.8747], ["O", 0.1333, 0.0423, 0.3664], ["O", 0.9693, 0.0744, 0.6925], ["B", 0.6412, 0.2667, 0.4521], ["O", 0.6024, 0.8215, 0.3512], ["O", 0.477, 0.5051, 0.3329], ["B", 0.7123, 0.9261, 0.5567], ["Ga", 0.2885, 0.1733, 0.2516], ["O", 0.9691, 0.5383, 0.8779], ["B", 0.0361, 0.778, 0.6366], ["O", 0.0565, 0.8989, 0.6546], ["O", 0.9633, 0.6736, 0.809], ["O", 0.1776, 0.84, 0.3963], ["O", 0.2072, 0.687, 0.5601], ["O", 0.5807, 0.8486, 0.2355], ["O", 0.2369, 0.5013, 0.6279], ["O", 0.9275, 0.5431, 0.4858], ["B", 0.7809, 0.2685, 0.7752], ["Ga", 0.0057, 0.1287, 0.5182], ["O", 0.7362, 0.1797, 0.8143], ["O", 0.4056, 0.6382, 0.2708], ["O", 0.7696, 0.0919, 0.6624], ["O", 0.0399, 0.0253, 0.5692], ["B", 0.5774, 0.2469, 0.2889], ["B", 0.5103, 0.8935, 0.5067], ["B", 0.624, 0.4766, 0.4819], ["O", 0.3044, 0.733, 0.3671], ["B", 0.6693, 0.8206, 0.7579], ["O", 0.4869, 0.2966, 0.7003], ["O", 0.5877, 0.522, 0.7792], ["B", 0.3917, 0.5064, 0.4395], ["O", 0.9203, 0.9897, 0.3409], ["O", 0.6453, 0.5791, 0.2366], ["B", 0.8047, 0.1104, 0.8332], ["O", 0.5691, 0.5155, 0.5199], ["O", 0.3179, 0.881, 0.647], ["B", 0.3444, 0.2528, 0.6931], ["B", 0.9086, 0.1319, 0.6618], ["O", 0.398, 0.2645, 0.3461], ["O", 0.3086, 0.4765, 0.4816], ["B", 0.6503, 0.9962, 0.2366], ["O", 0.3556, 0.4879, 0.7672], ["Ga", 0.7763, 0.0903, 0.4535], ["B", 0.2976, 0.3428, 0.7754], ["Ga", 0.8388, 0.4902, 0.7054], ["Ga", 0.9323, 0.0254, 0.76], ["O", 0.0877, 0.5608, 0.4112], ["Ga", 0.894, 0.8382, 0.5666], ["O", 0.1338, 0.7902, 0.5017], ["O", 0.4466, 0.1506, 0.2702], ["O", 0.7348, 0.109, 0.3802], ["O", 0.6461, 0.2004, 0.3194], ["Ga", 0.6205, 0.8161, 0.4195], ["O", 0.3439, 0.346, 0.2313], ["O", 0.2796, 0.2014, 0.6495], ["B", 0.2397, 0.1447, 0.471], ["B", 0.0086, 0.3969, 0.7358], ["B", 0.424, 0.3892, 0.3644], ["B", 0.6674, 0.9955, 0.6926], ["O", 0.7951, 0.5998, 0.8765], ["O", 0.3194, 0.1055, 0.4472], ["O", 0.2718, 0.2561, 0.7352], ["O", 0.7287, 0.3566, 0.7629], ["O", 0.7098, 0.9457, 0.7335], ["B", 0.909, 0.6036, 0.8545], ["O", 0.9605, 0.4236, 0.561], ["B", 0.5014, 0.5717, 0.7692], ["O", 0.3961, 0.4006, 0.4143], ["O", 0.7281, 0.2297, 0.4768], ["B", 0.1981, 0.5898, 0.3821], ["O", 0.3766, 0.8647, 0.5031], ["Ga", 0.0977, 0.0763, 0.6355], ["O", 0.1202, 0.3904, 0.7217], ["O", 0.7644, 0.0607, 0.2669], ["O", 0.9604, 0.2385, 0.4691], ["B", 0.0595, 0.0455, 0.3243], ["B", 0.2572, 0.3568, 0.5091], ["B", 0.8202, 0.7004, 0.4621], ["O", 0.8091, 0.035, 0.5268], ["O", 0.809, 0.9393, 0.4318], ["O", 0.956, 0.7178, 0.5929], ["O", 0.2916, 0.2931, 0.8217], ["O", 0.5391, 0.7094, 0.7586], ["O", 0.0704, 0.7711, 0.2285], ["O", 0.0892, 0.7, 0.6592], ["O", 0.0344, 0.9291, 0.7625], ["O", 0.2659, 0.7013, 0.7107], ["Ga", 0.4126, 0.9968, 0.2282], ["O", 0.5066, 0.1041, 0.6284], ["O", 0.2403, 0.503, 0.3645], ["O", 0.4336, 0.5439, 0.6699], ["Ga", 0.917, 0.3712, 0.4921], ["O", 0.5847, 0.9318, 0.4614], ["O", 0.9262, 0.7653, 0.4259], ["B", 0.66, 0.1759, 0.3676], ["Ga", 0.0821, 0.3846, 0.5922], ["O", 0.0025, 0.5204, 0.7394], ["O", 0.9225, 0.1182, 0.8127], ["O", 0.2033, 0.0469, 0.8242], ["O", 0.1427, 0.3137, 0.541], ["O", 0.8257, 0.6442, 0.7082], ["Ga", 0.9806, 0.954, 0.4116], ["Ga", 0.4683, 0.5045, 0.2607], ["Ga", 0.0602, 0.6998, 0.4389], ["O", 0.0898, 0.0748, 0.4666], ["O", 0.9994, 0.213, 0.6255], ["O", 0.6419, 0.3824, 0.2748], ["B", 0.4562, 0.984, 0.6529], ["O", 0.2974, 0.2589, 0.5028], ["O", 0.3904, 0.9811, 0.3568], ["O", 0.6061, 0.2279, 0.4034], ["Ga", 0.0158, 0.6201, 0.548], ["O", 0.7813, 0.8272, 0.7828], ["O", 0.5977, 0.3434, 0.4777], ["O", 0.4694, 0.643, 0.4237], ["B", 0.5202, 0.4564, 0.5664], ["O", 0.8119, 0.5145, 0.2127], ["Ga", 0.7557, 0.9915, 0.3279], ["Ga", 0.5919, 0.2895, 0.6397], ["O", 0.2657, 0.0233, 0.2067], ["O", 0.596, 0.0669, 0.2119], ["Ga", 0.3248, 0.0954, 0.3799], ["Ga", 0.5563, 0.3428, 0.7677], ["Ga", 0.2842, 0.543, 0.7022], ["O", 0.7482, 0.8572, 0.5904], ["B", 0.4432, 0.7684, 0.249], ["B", 0.3679, 0.5063, 0.6248], ["O", 0.1967, 0.6051, 0.819], ["Ga", 0.421, 0.6447, 0.3433], ["H", 0.9816, 0.6945, 0.2163], ["H", 0.8355, 0.4422, 0.2181], ["H", 0.1749, 0.9327, 0.2095], ["H", 0.1301, 0.7321, 0.2361], ["H", 0.7542, 0.6482, 0.8598], ["H", 0.0546, 0.5516, 0.8615], ["H", 0.7947, 0.9932, 0.8892], ["H", 0.2841, 0.6674, 0.8353]]}, "definitions": "The barrier for holes is the channel's valence edge less the insulator's, and that for electrons is the insulator's conduction edge less the channel's. By our own rule, the glass's valence edge passes over one filled level for every 20 anions, which in oxides usually puts it 0.2 to 0.7 eV under the highest, and with nitrogen can put it further. Its conduction edge passes over up to as many empty levels that are spread over fewer than ten atoms.", "run_times": ["r²SCAN and HSE06 on the channel in our DFT code, 2 runs (3 to 12 atoms): 8 to 30 s each on 16 vCPUs (AMD EPYC, Intel Xeon).", "melt, quench and vibrations of the glass with PET-MAD, 6 runs (125 atoms): 2,158 to 3,386 s each on 4 vCPUs (AMD EPYC).", "r²SCAN relaxation of the glass in our DFT code, 6 runs (125 atoms): 205 to 811 s each on 16 vCPUs (AMD EPYC, Intel Xeon).", "levels of the glass in our DFT code, once with HSE06 and twice with dielectric-dependent PBE0, 6 runs (125 atoms): 286 to 542 s each on 16 vCPUs (AMD EPYC).", "melt and quench of the film with PET-MAD, 16 runs (157 atoms): 2,192 to 3,874 s each on 4 vCPUs (AMD EPYC).", "relaxation of the sheet on the film with PET-MAD and D3, 16 runs (193 atoms): 557 to 1,065 s each on 4 vCPUs (AMD EPYC).", "r²SCAN+rVV10 relaxation of the stack in our DFT code, 16 runs (193 atoms): 68 to 177 s each on 16 vCPUs (AMD EPYC, Intel Xeon)."]}